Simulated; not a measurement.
{"formula": "NaIr4P12", "space_group": "Im-3", "property": "relaxed structure and formation energy", "method": {"name": "r²SCAN", "program": "dft", "known_error": "On compounds other than oxides and halides in our tests, it missed measured formation enthalpies by 0.06 eV per atom and volumes by 1.6% on average. Its competing phases and elements may have used any of our builds. Put on one zero, their energies agreed within 0.13 meV per atom in nine of ten, but about one magnetic run in fifty ended in another state."}, "notes": ["A learned potential took the relaxation's first steps, and DFT finished it. No distortion of lower symmetry was looked for, except any that an order of spins or orbitals brings, so the crystal may be unstable against one.", "The values with spin–orbit coupling rest on a further run, with no atom moved. All the others leave it out.", "The hull is built from a list of measured and predicted phases of these elements, in the same method. Most of those were relaxed by a learned potential and then loosely by DFT, which in a few left the potential's cell as it was.", "In our tests the cohesive energies of 22 transition metals missed by 0.4 eV per atom on average, and a compound carries its elements' errors in proportion.", "The states at the Fermi level are averaged over about 0.1 eV.", "The formation energy is relative to bcc Na, fcc Ir and black P (measured enthalpies usually start from red P or else from white P, which lies higher).", "Our list of phases has no other structure of this formula, so none was compared."], "structure": {"cell": {"a": 8.081}, "sites": [["Na", "2a", 0, 0, 0], ["Ir", "8c", 0.25, 0.25, 0.25], ["P", "24g", 0, 0.1396, 0.3551]], "relaxed_in": "r²SCAN", "before_relaxation": {"source": "a guess, made by putting other elements into another crystal's structure, and relaxing or resizing it with learned potentials", "space_group": "Im-3", "cell": {"a": 8.092}, "sites": [["Na", "2a", 0, 0, 0], ["Ir", "8c", 0.25, 0.25, 0.25], ["P", "24g", 0, 0.1387, 0.3541]]}}, "values": {"formation_energy_eV_per_atom": -0.708, "energy_above_hull_meV_per_atom": 25, "cohesive_energy_eV_per_atom": 4.84, "band_gap_eV": 0.0, "states_at_fermi_level_per_eV_per_atom": 0.47, "unenhanced_sommerfeld_coefficient_mJ_per_K2_per_mol_of_atoms": 1.11, "density_g_per_cm3": 7.32, "volume_Å3_per_atom": 15.52, "magnetic_order": "none", "formation_energy_with_spin_orbit_eV_per_atom": -0.702, "band_gap_with_spin_orbit_eV": 0.0, "states_at_fermi_level_with_spin_orbit_per_eV_per_atom": 0.45, "dimensions_of_bonding": 3, "is_polar": false, "nearest_neighbours_Å": {"P–P": 2.26, "Ir–P": 2.37, "Na–P": 3.08}, "neighbours": {"Na": "12 P at 3.08 Å", "Ir": "6 P at 2.37 Å [IrP₆ octahedron, angles 83 to 97°]", "P": "2 P at 2.26 and 2.34 Å, 2 Ir at 2.37 Å and 1 Na at 3.08 Å"}, "shortest_distances_of_other_pairs_Å": {"Na–Ir": 3.5}, "lowest_mixture_of_other_formulas": [{"formula": "IrP3", "space_group": "Im-3", "share_of_atoms": 0.753, "formation_energy_eV_per_atom": -0.746, "structure_is_from": "the Materials Project"}, {"formula": "IrP2", "space_group": "P2_1/c", "share_of_atoms": 0.141, "formation_energy_eV_per_atom": -0.829, "structure_is_from": "the Materials Project"}, {"formula": "Na5P4", "space_group": "C2/m", "share_of_atoms": 0.106, "formation_energy_eV_per_atom": -0.513, "structure_is_by_analogy": true}], "energy_above_that_mixture_meV_per_atom": 25}, "notes_on_the_results": {"notes": ["Through its 12 P, Na shares faces with 8 Ir. Through its 6 P, Ir shares faces with 2 Na, and corners with 6 Ir (Ir–P–Ir 117°).", "The relaxed crystal is itself among the listed phases, one built by analogy with a form of NaIr₄As₁₂.", "No moments survive from a start with parallel spins."]}, "run_times": {"relaxation_and_ground_state": ["The learned potential PET-MAD, first guess at the structure, which DFT may not use (17 atoms): 9 s on 4 vCPUs (AMD EPYC).", "r²SCAN single point, 4 runs (17 atoms): from 7 s (5×5×5 k-mesh, light settings) to 18 s (7×7×7 k-mesh) on 4 vCPUs (Intel Xeon), summing to 49 s.", "r²SCAN relaxation (17 atoms, 6×6×6 k-mesh, 4 steps): 9 s on 16 vCPUs (Intel Xeon).", "r²SCAN single point with band energies (17 atoms, 6×6×6 k-mesh, bands at 57 k-points): 15 s on 16 vCPUs (Intel Xeon).", "r²SCAN single point with density of states (17 atoms, 5×5×5 k-mesh, 10×10×10 k-mesh for the density of states): 11 s on 16 vCPUs (Intel Xeon).", "r²SCAN+SOC single point with density of states (17 atoms, 5×5×5 k-mesh, 10×10×10 k-mesh for the density of states): 21 s on 16 vCPUs (Intel Xeon).", "Together these used 19 vCPU-minutes."]}}